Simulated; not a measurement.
{"formula": "Ca2InSi2", "space_group": "Cmmm", "property": "Bader charges", "method": {"name": "r²SCAN, with Bader's analysis of the density", "program": "our DFT code", "known_error": "In our tests on over 100 crystals, our DFT code's and VASP's mean charges of an element differed by 0.01 e in the median, and by about 0.3 e at most, in perchlorates, where our DFT code's match a calculation with all the electrons."}, "notes": ["A Bader charge is not an oxidation state: in a salt it's usually smaller, and in an alloy it also counts how the atoms share the space.", "Our own script averages the atoms' charges, and gives any maximum of the density on a bond between two like atoms of a non-metal or metalloid to those atoms.", "Electrons between the atoms, as in an electride, count as an atom's unless the density has a maximum there."], "structure": {"cell": {"a": 3.817, "b": 14.468, "c": 4.343}, "sites": [["Ca", "4i", 0, 0.1327, 0], ["In", "2c", 0.5, 0, 0.5], ["Si", "4j", 0, 0.2979, 0.5]], "relaxed_in": "r²SCAN", "starting_structure": "a calculated one from the Alexandria database"}, "values": {"mean_charges_e": {"Ca": 1.35, "In": -0.78, "Si": -0.96}, "mean_basin_volumes_Å3": {"Ca": 14.8, "In": 38.1, "Si": 26.2}}, "ground_state": {"method": "r²SCAN", "program": "our DFT code", "energy_above_hull_meV_per_atom": 51, "magnetic_order": "none"}, "run_times": {"this_property": ["Our DFT code, r²SCAN single point with Bader charges (5 atoms, 864 k-points): 14 s on 4 vCPUs (AMD EPYC)."]}}